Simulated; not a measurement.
{"material": "amorphous SiO₂/largely crystalline HfO₂ with an oxide layer of 50% Al and 50% Ti, at 3.6×10¹⁴ cations/cm²", "family": "thinner and thicker dipole layers between amorphous silica and largely crystalline hafnia", "design": {"dopant": "Al", "codopant": "Ti", "share": 50, "cations": 4}, "added_cations_1e14_per_cm2": {"Al": 1.81, "Ti": 1.81}, "method": "Learned potentials made this structure. NEP89 quenched the two films, and PET-MAD relaxed them, and then, with every mass set to 25 u, melted the middle of the stack at 5000 K, held it at 3200 K for 4.5 ps, cooled it to 1400 K in 9 ps and then to 100 K, and relaxed it. r²SCAN at 500 eV (PAW, Γ point, dipole correction) then relaxed it for up to 12 steps, towards 0.12 eV/Å. Atoms tagged 0 stayed where the potentials put them, and those tagged 2 moved as one body. The undoped stacks' and crystalline oxides' values were calculated beforehand in the DFT code, with the same PAW files. A threshold shift is the vacuum step of a blank, which is the same stack with a layer of HfO₂, less this stack's. The blank's layer has as many cations as this one. What HSE06 adds to the blank is taken from a blank with eight. No cell was tested for whether bonds still join the silica to the hafnia.", "check_against_measurements": "At this dose the method failed its check. With La, Al and Y, mean shifts from the blank were 0.165 V off, where predicting no shift gives 0.166, though the three came out in the measured order. From the stack with no layer, which wasn't the check's zero, they were 0.05 V off. The measured values were interpolated or scaled from other doses, and the other elements and quantities are unchecked at this one. Measured with Al alone, in other stacks: +40 mV for each 10¹⁴/cm² (Suarez-Segovia et al., IEEE Electron Device Letters), and +0.12 V for 0.56 nm of its oxide (Zheng et al., IEEE Transactions on Electron Devices, 2022). Measured with Ti alone, in other stacks: about +0.25 V for 1 nm of its oxide (Maeng et al., Applied Physics Letters 96, 082905, 2010).", "limits": "There is no silicon channel, gate metal or fixed charge, and the layer was put at the interface by hand. The potentials have no explicit long-range electrostatics. PET-MAD's energies favour large dipoles more than r²SCAN's do, so it probably exaggerates differences between layers. The slab's free faces can set its gap. The melt's height is fixed by an assumed volume for each oxide, which the added thickness mostly repeats.", "note": "This is one small glass. Its step scatters from glass to glass by 0.6 to 1.2 V, depending on the layer, so only the mean of many is a prediction. A state's shares are as the DFT code divides it among the atoms, and another division would give other shares.", "zero_of_the_shifts": "The blank only adds HfO₂ to HfO₂, which should shift nothing, yet its vacuum step lies 0.21 ± 0.05 V from that of the stack with no layer, for an unknown cause. So the zero of these shifts is unsure by about that much, and those from the blank were mostly more negative than the measured ones.", "threshold_shift_of_all_cells_V": {"mean": 0.027, "standard_error": 0.071, "cells": 127, "mean_from_the_stack_with_no_layer": 0.244}, "r2SCAN": {"vacuum_step_hafnia_less_silica_eV": -0.959, "slab_gap_eV": 3.543, "highest_filled_state_shares": {"O": 0.91, "Si": 0.0, "Hf": 0.08, "Ti": 0.0, "Al": 0.0}, "lowest_empty_state_shares": {"O": 0.21, "Si": 0.02, "Hf": 0.0, "Ti": 0.76, "Al": 0.01}, "threshold_shift_V": 0.266, "largest_force_left_eV_per_angstrom": 0.11, "dopants": {"Al": {"effective_coordination_number": 3.91, "oxygen_bond_angstrom": 1.754, "share_of_its_oxygens_on_Si": 0.38, "share_of_its_oxygens_on_Hf": 0.5}, "Ti": {"effective_coordination_number": 3.54, "oxygen_bond_angstrom": 1.803, "share_of_its_oxygens_on_Si": 0.38, "share_of_its_oxygens_on_Hf": 0.38}}, "Si_O_Si_bridges": 42, "oxygens_on_one_Si": 12, "O_O_bonds": 0}, "structure_from_the_learned_potentials": {"cell_angstrom": [10.5, 10.5, 28.0], "elements": "O Si O O Si O O O O O O O Si Si O O Si Si O O Si O O O O O O Si Si O Si Si O Si Si Si O Si O O O Si Si O O O O O Si Si O O Si Si O O O O O O Si O O O O Si O O O O Si O O O O Hf O O Hf O O O O O O O Hf O O O O O O Hf O O O O Hf O O O Hf Hf O O Hf Hf O O O O O O O O Hf O Hf O Hf Hf O Hf O Hf O Hf O Hf Hf O Hf O O Hf O Hf Hf O O Hf O Hf Ti Ti O O O Al O Al O O O", "tags": "11101010001001110000010010011111101100010101111100010010000101001011001012222211221111222121212211221211112221111112122212222121211121212221121111111111111", "positions_angstrom": [[2.267, 6.521, 9.587], [2.696, 0.176, 14.913], [10.327, 3.483, 12.415], [10.174, 3.996, 5.461], [4.9, 1.289, 11.55], [6.128, 1.006, 5.938], [5.343, 1.722, 10.076], [4.032, 7.667, 8.562], [0.287, 7.834, 7.776], [8.171, 8.088, 8.126], [3.478, 0.559, 11.539], [9.475, 1.37, 5.852], [5.433, 10.312, 6.833], [2.969, 4.992, 9.606], [9.9, 8.671, 10.119], [10.106, 8.053, 12.71], [9.619, 8.668, 8.526], [2.504, 10.096, 7.094], [2.319, 4.42, 5.839], [2.261, 8.677, 6.292], [0.765, 8.012, 6.232], [7.066, 6.843, 10.281], [1.303, 0.606, 6.721], [10.314, 9.224, 5.621], [8.32, 5.932, 12.594], [5.412, 8.695, 6.515], [7.575, 3.194, 5.762], [1.402, 5.702, 13.861], [2.515, 9.853, 12.004], [4.262, 4.946, 10.619], [6.908, 6.195, 11.757], [7.704, 0.77, 11.644], [10.048, 4.403, 10.141], [4.936, 7.294, 7.258], [4.84, 4.288, 11.986], [0.69, 4.31, 11.297], [6.409, 2.52, 8.065], [6.594, 1.3, 9.126], [6.242, 6.45, 7.705], [1.964, 3.924, 10.354], [8.523, 5.543, 8.684], [10.066, 9.237, 11.661], [10.264, 0.127, 6.506], [7.874, 0.97, 10.014], [1.278, 5.501, 12.243], [2.821, 9.655, 13.601], [6.476, 4.579, 11.826], [5.726, 6.965, 12.492], [9.132, 2.937, 6.169], [0.816, 5.0, 6.093], [6.099, 10.469, 8.316], [0.941, 10.122, 11.737], [6.217, 2.586, 6.44], [9.75, 4.507, 8.558], [3.526, 10.16, 16.299], [9.269, 3.171, 7.773], [0.504, 5.069, 7.691], [4.152, 6.164, 6.381], [0.719, 6.55, 5.528], [2.918, 8.579, 11.026], [3.755, 4.588, 6.612], [1.705, 4.319, 14.774], [2.544, 9.824, 8.686], [3.454, 4.271, 8.176], [8.794, 10.182, 12.046], [7.463, 6.754, 8.698], [4.706, 2.708, 12.325], [6.165, 0.377, 12.067], [3.888, 0.28, 6.692], [4.923, 3.544, 6.113], [2.808, 8.172, 9.454], [9.679, 10.195, 7.968], [9.385, 0.695, 18.894], [2.818, 2.513, 20.519], [0.093, 2.505, 20.714], [4.223, 7.754, 21.009], [2.851, 0.756, 22.47], [8.102, 0.756, 22.471], [5.476, 4.877, 17.119], [3.293, 1.628, 14.478], [0.086, 6.001, 20.718], [8.096, 4.255, 22.485], [9.232, 4.247, 18.951], [7.01, 3.441, 17.235], [1.148, 0.377, 15.284], [3.454, 7.678, 18.619], [9.469, 4.252, 21.01], [2.846, 4.253, 22.48], [0.412, 0.75, 22.529], [9.006, 7.884, 18.849], [2.81, 5.999, 20.522], [9.816, 2.497, 16.882], [8.06, 5.999, 20.524], [2.597, 5.832, 18.214], [8.069, 2.515, 20.524], [0.093, 9.499, 20.71], [8.34, 3.545, 14.503], [0.993, 9.18, 17.608], [1.56, 2.504, 22.102], [8.099, 7.752, 22.475], [8.904, 5.388, 16.568], [5.658, 7.759, 22.539], [4.462, 6.981, 14.03], [8.402, 2.466, 18.358], [8.905, 9.935, 16.673], [6.276, 9.219, 17.223], [4.222, 4.256, 21.009], [6.811, 2.507, 22.106], [5.339, 9.504, 20.718], [1.62, 3.828, 17.826], [6.886, 0.972, 18.351], [5.607, 6.504, 15.627], [5.355, 8.732, 14.526], [0.85, 6.119, 17.423], [4.135, 0.672, 18.826], [0.408, 7.753, 22.534], [5.393, 0.661, 16.993], [5.662, 0.756, 22.532], [9.474, 7.75, 21.007], [5.655, 4.255, 22.538], [7.988, 9.664, 18.344], [4.228, 0.757, 21.006], [2.847, 7.752, 22.477], [6.806, 6.004, 22.11], [5.344, 2.508, 20.717], [3.641, 3.491, 15.007], [5.336, 6.007, 20.723], [0.108, 0.394, 16.962], [2.817, 9.503, 20.521], [0.141, 4.529, 16.416], [8.456, 6.051, 18.342], [5.602, 3.942, 15.199], [1.559, 9.5, 22.102], [7.92, 2.237, 12.245], [8.069, 9.503, 20.522], [2.921, 2.491, 18.426], [0.405, 4.251, 22.536], [9.479, 0.752, 21.004], [6.809, 9.504, 22.104], [1.65, 1.013, 18.218], [3.561, 5.224, 16.497], [1.555, 5.999, 22.106], [4.157, 4.36, 18.848], [2.713, 9.57, 18.281], [6.546, 8.132, 15.664], [8.553, 3.807, 12.794], [10.423, 5.951, 14.508], [2.481, 6.852, 14.145], [8.072, 7.763, 14.85], [7.01, 2.932, 15.483], [4.165, 2.496, 16.826], [9.216, 7.035, 13.78], [4.123, 4.902, 13.324], [6.548, 6.217, 18.059], [6.47, 1.297, 15.524]]}, "structure_after_r2SCAN": {"cell_angstrom": [10.5, 10.5, 28.0], "elements": "O Si O O Si O O O O O O O Si Si O O Si Si O O Si O O O O O O Si Si O Si Si O Si Si Si O Si O O O Si Si O O O O O Si Si O O Si Si O O O O O O Si O O O O Si O O O O Si O O O O Hf O O Hf O O O O O O O Hf O O O O O O Hf O O O O Hf O O O Hf Hf O O Hf Hf O O O O O O O O Hf O Hf O Hf Hf O Hf O Hf O Hf O Hf Hf O Hf O O Hf O Hf Hf O O Hf O Hf Ti Ti O O O Al O Al O O O", "tags": "11101010001001110000010010011111101100010101111100010010000101001011001012222211221111222121212211221211112221111112122212222121211121212221121111111111111", "positions_angstrom": [[2.24, 6.552, 9.545], [2.786, 0.299, 14.763], [10.452, 3.484, 12.395], [10.174, 3.996, 5.461], [4.917, 1.376, 11.551], [6.128, 1.006, 5.938], [5.357, 1.752, 10.064], [4.032, 7.667, 8.562], [0.287, 7.834, 7.776], [8.171, 8.088, 8.126], [3.501, 0.636, 11.491], [9.475, 1.37, 5.852], [5.433, 10.312, 6.833], [2.974, 5.04, 9.57], [9.895, 8.707, 10.116], [10.179, 8.139, 12.678], [9.619, 8.668, 8.526], [2.504, 10.096, 7.094], [2.319, 4.42, 5.839], [2.261, 8.677, 6.292], [0.765, 8.012, 6.232], [7.083, 6.916, 10.257], [1.303, 0.606, 6.721], [10.314, 9.224, 5.621], [8.392, 6.002, 12.513], [5.412, 8.695, 6.515], [7.575, 3.194, 5.762], [1.46, 5.8, 13.733], [2.543, 9.918, 11.93], [4.296, 5.054, 10.53], [6.961, 6.273, 11.73], [7.732, 0.843, 11.639], [10.067, 4.388, 10.135], [4.936, 7.294, 7.258], [4.875, 4.408, 11.895], [0.748, 4.328, 11.256], [6.409, 2.52, 8.065], [6.594, 1.3, 9.126], [6.242, 6.45, 7.705], [2.012, 3.938, 10.318], [8.523, 5.543, 8.684], [10.095, 9.32, 11.633], [10.264, 0.127, 6.506], [7.874, 0.958, 10.001], [1.298, 5.588, 12.122], [2.883, 9.703, 13.514], [6.503, 4.678, 11.756], [5.814, 7.09, 12.454], [9.132, 2.937, 6.169], [0.816, 5.0, 6.093], [6.099, 10.469, 8.316], [0.975, 10.199, 11.651], [6.217, 2.586, 6.44], [9.75, 4.507, 8.558], [3.618, 10.292, 16.134], [9.269, 3.171, 7.773], [0.504, 5.069, 7.691], [4.152, 6.164, 6.381], [0.719, 6.55, 5.528], [2.949, 8.615, 10.998], [3.755, 4.588, 6.612], [1.789, 4.414, 14.616], [2.544, 9.824, 8.686], [3.454, 4.271, 8.176], [8.833, 10.266, 12.052], [7.463, 6.754, 8.698], [4.707, 2.837, 12.256], [6.191, 0.495, 12.099], [3.888, 0.28, 6.692], [4.923, 3.544, 6.113], [2.805, 8.191, 9.436], [9.679, 10.195, 7.968], [9.502, 0.855, 18.673], [2.96, 2.678, 20.293], [0.234, 2.669, 20.487], [4.364, 7.919, 20.783], [2.992, 0.921, 22.244], [8.244, 0.921, 22.244], [5.576, 5.028, 16.919], [3.408, 1.722, 14.298], [0.228, 6.166, 20.492], [8.238, 4.42, 22.258], [9.37, 4.402, 18.721], [7.09, 3.583, 17.043], [1.237, 0.541, 15.089], [3.559, 7.825, 18.368], [9.611, 4.416, 20.783], [2.988, 4.418, 22.253], [0.553, 0.914, 22.302], [9.126, 8.05, 18.616], [2.951, 6.164, 20.296], [9.909, 2.632, 16.674], [8.201, 6.164, 20.297], [2.688, 5.982, 17.996], [8.21, 2.68, 20.297], [0.234, 9.664, 20.484], [8.447, 3.674, 14.381], [1.106, 9.317, 17.384], [1.701, 2.669, 21.875], [8.24, 7.917, 22.248], [8.979, 5.508, 16.366], [5.799, 7.924, 22.313], [4.47, 7.157, 13.913], [8.508, 2.626, 18.148], [9.005, 10.084, 16.465], [6.359, 9.366, 17.07], [4.364, 4.42, 20.782], [6.952, 2.672, 21.88], [5.48, 9.669, 20.491], [1.727, 3.965, 17.627], [7.002, 1.13, 18.139], [5.64, 6.638, 15.449], [5.392, 8.887, 14.423], [0.928, 6.253, 17.248], [4.259, 0.834, 18.616], [0.549, 7.917, 22.308], [5.501, 0.802, 16.805], [5.804, 0.92, 22.305], [9.616, 7.915, 20.78], [5.797, 4.42, 22.312], [8.099, 9.82, 18.134], [4.37, 0.922, 20.779], [2.988, 7.917, 22.25], [6.948, 6.169, 21.883], [5.485, 2.673, 20.49], [3.734, 3.605, 14.814], [5.477, 6.172, 20.496], [0.212, 0.531, 16.769], [2.958, 9.668, 20.294], [0.22, 4.641, 16.25], [8.577, 6.215, 18.125], [5.697, 4.083, 14.989], [1.7, 9.664, 21.875], [7.971, 2.346, 12.139], [8.21, 9.667, 20.296], [3.027, 2.637, 18.215], [0.546, 4.416, 22.309], [9.621, 0.916, 20.778], [6.95, 9.669, 21.877], [1.758, 1.155, 18.027], [3.649, 5.356, 16.282], [1.696, 6.164, 21.879], [4.282, 4.514, 18.625], [2.812, 9.717, 18.079], [6.592, 8.246, 15.54], [8.676, 3.886, 12.685], [10.482, 6.014, 14.386], [2.49, 6.985, 14.024], [8.113, 7.872, 14.719], [7.081, 3.064, 15.302], [4.277, 2.635, 16.619], [9.27, 7.107, 13.706], [4.148, 5.069, 13.196], [6.672, 6.385, 17.823], [6.569, 1.428, 15.325]]}, "run_times": ["melt and quench of 2 cells with the learned potential PET-MAD, 64 runs (155 atoms): 1,878 to 4,129 s each on 4 vCPUs (AMD EPYC, Intel Xeon).", "r²SCAN relaxation, 128 runs (155 atoms): 105 to 705 s each on 16 vCPUs (AMD EPYC, Intel Xeon).", "HSE06 single point, 4 runs (155 atoms): 358 to 824 s each on 16 vCPUs (AMD EPYC, Intel Xeon)."]}